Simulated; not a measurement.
{"formula": "Y0.75Ca0.25PtGe2", "space_group": "Immm", "property": "random alloy", "of": {"alloy": "Y1-xCaxPtGe2", "x": 0.25}, "method": {"name": "r²SCAN on a special quasirandom cell of 64 atoms, at 0 K and without the entropy of mixing", "program": "The DFT code, and icet 4.0 for the arrangement", "known_error": "We have no test on such alloys, and in our tests on eight alloys of two metals, the mixing energy missed the measured or fitted one by 17 meV per atom on average, and by 48 in Cu–Au."}, "notes": ["Neither end member was found to have moments, and the cell was calculated without spin.", "The cell holds only 4 Ca atoms, so it is a rough stand-in for a random alloy.", "Ca is spread evenly over 2 kinds of site, though real atoms may prefer one.", "The formation energy is relative to fcc Ca, hcp Y (ferromagnetic in r²SCAN, unlike the real metal; the moments lower that metal by about 40 meV per Y atom), fcc Pt and diamond Ge."], "structure": {"cell": {"a": 4.333, "b": 8.744, "c": 16.387}, "sites": [[{"Y": 0.75, "Ca": 0.25}, "4g", 0, 0.2387, 0], [{"Y": 0.75, "Ca": 0.25}, "4i", 0, 0, 0.2013], ["Pt", "8l", 0, 0.2478, 0.3519], ["Ge", "4i", 0, 0, 0.4265], ["Ge", "4j", 0.5, 0, 0.0741], ["Ge", "8l", 0, 0.3495, 0.2008]], "relaxed_in": "r²SCAN", "starting_structure": "one between the relaxed YPtGe2 and CaPtGe2, both begun in the structure of YPtGe2, which is a calculated one from the Materials Project"}, "values": {"mixing_energy_meV_per_atom": -3.6, "interaction_parameter_eV_per_shared_site": -0.077, "formation_energy_eV_per_atom": -0.903, "density_g_per_cm3": 8.92, "volume_Å3_per_atom": 19.4, "volume_above_vegards_law_percent": 0.0}, "ground_state": {"method": "r²SCAN", "program": "dft", "energy_above_hull_meV_per_atom": 0}, "notes_on_the_results": {"notes": ["By a learned potential, YPtGe2 would distort in this structure and gain 4 meV per atom. Its energy and volume leave that out, while the alloy's cell was free to distort, so the mixing energy may be too low, and the departure from Vegard's law may be the distortion's.", "The mixing energy takes the end members on the cell's own k-points, and would be −3.5 meV per atom with them on their usual meshes. In our tests on small cells of metals, the k-points left errors of up to 4 meV per atom in the mixing energy.", "The structure is the supercell's average, in YPtGe2's symmetry, and the atoms lie up to 0.10 Å from its sites. A learned potential took the relaxation's first steps, and DFT finished it."]}, "run_times": {"this_property": ["r²SCAN single point, 2 runs (16 atoms): 16 s (135 k-points, light settings) and 19 s (40 k-points, spin-polarised) on 4 vCPUs (AMD EPYC).", "r²SCAN single point, 3 runs (16 atoms): from 10 s (135 k-points, spin-polarised, light settings) to 13 s (288 k-points) on 16 vCPUs (AMD EPYC), summing to 35 s.", "r²SCAN relaxation, 2 runs (16 atoms): 22 s (135 k-points, 7 steps) and 27 s (288 k-points, 5 steps) on 16 vCPUs (AMD EPYC).", "r²SCAN single point with band energies (16 atoms, 135 k-points, bands at 123 k-points): 16 s on 16 vCPUs (AMD EPYC).", "r²SCAN single point with density of states (16 atoms, 80 k-points, 640-point k-mesh for the density of states): 12 s on 16 vCPUs (AMD EPYC).", "r²SCAN+SOC single point with density of states (16 atoms, 80 k-points, 640-point k-mesh for the density of states): 68 s on 16 vCPUs (AMD EPYC).", "The learned potential PET-MAD, first guess at the structure, which DFT may not use (16 atoms): 13 s on 4 vCPUs (AMD EPYC).", "r²SCAN single point, 2 runs (16 atoms): 18 s (120 k-points, light settings) and 26 s (45 k-points, spin-polarised) on 4 vCPUs (AMD EPYC).", "r²SCAN single point, 5 runs: from 14 s (16 atoms, 288 k-points) to 3.6 min (64 atoms, 90 k-points) on 16 vCPUs (AMD EPYC), summing to 5.3 min.", "r²SCAN relaxation, 3 runs: from 15 s (16 atoms, 135 k-points, 5 steps) to 3.1 min (64 atoms, 36 k-points, 4 steps) on 16 vCPUs (AMD EPYC), summing to 3.7 min.", "r²SCAN single point with band energies (16 atoms, 135 k-points, bands at 123 k-points): 22 s on 16 vCPUs (AMD EPYC).", "The learned potential PET-MAD, relaxations of the shaken end members, with the choice of their supercell (64 atoms): 55 s on 4 vCPUs (AMD EPYC).", "icet and the learned potential PET-MAD, search for a special quasirandom structure, and its relaxation to start DFT from (64 atoms): 55 s on 4 vCPUs (AMD EPYC).", "r²SCAN relaxation, unconverged (64 atoms, 36 k-points, 7 steps): 6.2 min on 16 vCPUs (AMD EPYC).", "Together these used 5.2 vCPU-hours.", "Of these, the runs added for a random alloy's supercell (methods run: r²SCAN, a learned potential) used 4.8 vCPU-hours.", "A calculation may also rest on runs that weren't added for it.", "Its runs, timed or not, include those on its pure end members."]}}